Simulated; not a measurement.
{"material": "amorphous SiO₂/largely crystalline HfO₂ with an oxide layer of 75% Ba and 25% Gd", "family": "dipole layers between amorphous silica and largely crystalline hafnia", "design": {"dopant": "Gd", "codopant": "Ba", "share": 75}, "added_cations_1e14_per_cm2": {"Ba": 5.44, "Gd": 1.81}, "method": "Learned potentials made this structure. NEP89 quenched the two films, and PET-MAD relaxed them, and then, with every mass set to 25 u, melted the middle of the stack at 5000 K, held it at 3200 K for 4.5 ps, cooled it to 1400 K in 9 ps and then to 100 K, and relaxed it. r²SCAN in VASP at 420 eV (PAW, Γ point, dipole correction) then relaxed it for up to 12 steps, towards 0.12 eV/Å. Atoms tagged 0 stayed where the potentials put them, and those tagged 2 moved as one body. A threshold shift is the vacuum step of a blank, which is the same stack with a layer of HfO₂, less this stack's. The learned potential is poor for open 4f shells, so it melted Y in place of Gd, and only the DFT relaxation tells the two apart. There Gd is trivalent, with its 4f electrons held in the core, so their levels are left out of the gap. Our DFT code has no PAW file of Eu, Gd or Yb with 4f in the core, so VASP calculated these cells. The undoped ones are our DFT code's.", "check_against_measurements": "This method missed its check: for six elements, differences between mean shifts were 0.32 V off, where 0.25 was allowed and predicting no change gives 0.44. That supports a large change's direction, and not its size. The other quantities are unchecked. No measured shift was compared for Ba. Measured with Gd alone, in other stacks: about −0.35 V from a cap of unknown dose, though +0.11 V without the gate's silicon overlayer (Caraveo-Frescas et al., Applied Physics Letters, 2012).", "limits": "There is no silicon channel, gate metal or fixed charge, and the layer was put at the interface by hand. The potentials have no explicit long-range electrostatics. PET-MAD's energies favour large dipoles more than r²SCAN's do, so it probably exaggerates differences between layers. The slab's free faces can set its gap. The melt's height is fixed by an assumed volume for each oxide, which the added thickness mostly repeats.", "note": "This is one small glass. Its step scatters from glass to glass by 0.6 to 1.2 V, depending on the layer, so only the mean of many is a prediction. A state's shares are of its weight inside VASP's PAW spheres, and another division would give other shares.", "zero_of_the_shifts": "The blank only adds HfO₂ to HfO₂, which should shift nothing, yet its vacuum step lies 0.26 ± 0.05 V from that of the stack with no layer, for an unknown cause. So the zero of these shifts is unsure by about that much, and those from the blank were mostly more negative than the measured ones.", "threshold_shift_of_all_cells_V": {"mean": -1.005, "standard_error": 0.079, "cells": 126, "mean_from_the_stack_with_no_layer": -0.74}, "r2SCAN": {"vacuum_step_hafnia_less_silica_eV": 0.247, "slab_gap_eV": 3.608, "highest_filled_state_shares": {"Si": 0.0, "O": 0.89, "Hf": 0.05, "Ba": 0.04, "Gd": 0.02}, "lowest_empty_state_shares": {"Si": 0.43, "O": 0.53, "Hf": 0.01, "Ba": 0.02, "Gd": 0.02}, "threshold_shift_V": -2.113, "largest_force_left_eV_per_angstrom": 0.279, "dopants": {"Ba": {"effective_coordination_number": 5.94, "oxygen_bond_angstrom": 2.707, "share_of_its_oxygens_on_Si": 0.4, "share_of_its_oxygens_on_Hf": 0.6}, "Gd": {"effective_coordination_number": 4.37, "oxygen_bond_angstrom": 2.251, "share_of_its_oxygens_on_Si": 0.33, "share_of_its_oxygens_on_Hf": 0.56}}, "Si_O_Si_bridges": 45, "oxygens_on_one_Si": 6, "O_O_bonds": 0}, "structure_from_the_learned_potentials": {"cell_angstrom": [10.5, 10.5, 29.0], "elements": "Si O O O O Si O Si O O O O O O O O Si O O O O Si Si O Si Si Si Si O O O O O O O O O Si O O O Si Si O O O Si O Si Si Si Si O O Si O O O O O O O Si Si O O Si Si O Si O O O O O O O Hf O O O O O O Hf Hf Hf Hf Hf Hf Hf O O Hf Hf Hf Hf Hf Hf Hf Hf Hf Hf O O O O O Hf O O O Hf O O Hf O O O O O O O O O O O O O Hf O O Hf O O O O O Hf O O O O O Ba Ba Gd O O O O Ba Ba Ba O O O Ba O Gd O", "tags": "00000110011001011111111110001000100000011011111001110100100101001111111022111212111212111222212111111221221221112122111222122212221122221112211211111111111111111", "positions_angstrom": [[9.438, 1.567, 7.154], [3.667, 6.087, 7.314], [10.252, 8.343, 5.534], [7.912, 2.169, 7.307], [0.241, 3.894, 8.435], [10.28, 9.305, 11.574], [5.849, 0.781, 11.547], [0.986, 3.529, 7.062], [6.335, 0.138, 7.069], [5.793, 7.899, 11.808], [3.783, 10.13, 10.746], [3.45, 8.221, 8.837], [4.907, 9.695, 5.177], [0.963, 2.015, 10.848], [9.073, 8.654, 8.033], [1.16, 6.102, 12.492], [2.335, 6.015, 11.356], [7.306, 3.064, 11.325], [1.553, 5.695, 9.928], [3.48, 9.216, 13.309], [1.358, 9.43, 11.917], [6.134, 8.014, 10.269], [6.55, 2.06, 12.24], [3.374, 4.778, 11.783], [0.043, 5.177, 9.458], [6.342, 1.71, 7.424], [2.511, 9.424, 8.247], [1.383, 8.343, 5.737], [9.33, 9.514, 12.896], [2.467, 2.821, 7.184], [5.47, 8.047, 7.117], [5.261, 2.635, 6.608], [9.206, 5.862, 13.413], [9.355, 0.16, 6.374], [1.267, 4.969, 6.388], [10.402, 2.577, 6.298], [9.43, 6.233, 8.774], [3.481, 10.419, 5.589], [10.253, 1.352, 8.548], [1.675, 10.336, 9.288], [5.417, 6.77, 9.406], [2.72, 5.62, 6.067], [3.639, 3.612, 12.986], [9.808, 4.923, 10.919], [5.577, 1.463, 8.989], [5.965, 9.458, 9.585], [0.94, 2.308, 12.457], [7.583, 8.795, 5.788], [6.082, 9.27, 6.253], [5.239, 0.3, 10.143], [2.976, 9.1, 11.791], [9.1, 7.708, 9.328], [2.229, 6.995, 5.303], [9.856, 0.035, 10.628], [9.071, 9.065, 6.445], [2.196, 9.582, 5.018], [9.017, 0.262, 15.214], [1.453, 8.596, 7.343], [3.56, 4.339, 5.401], [7.691, 7.614, 10.084], [3.37, 10.364, 7.229], [10.104, 8.013, 10.592], [4.518, 7.212, 8.126], [3.714, 2.834, 6.088], [7.671, 1.325, 13.251], [0.323, 3.725, 12.964], [9.043, 0.52, 13.625], [10.302, 5.193, 12.478], [10.494, 1.254, 13.257], [0.504, 0.831, 9.825], [5.702, 1.989, 16.358], [3.457, 1.497, 5.158], [0.438, 9.738, 21.955], [3.942, 1.964, 22.163], [8.827, 4.783, 16.051], [4.004, 0.709, 18.16], [2.226, 3.27, 20.316], [7.441, 0.492, 23.544], [5.624, 3.257, 20.327], [7.437, 9.738, 21.957], [6.473, 6.844, 16.662], [6.449, 6.097, 14.093], [0.464, 8.835, 18.21], [5.689, 6.899, 23.975], [7.313, 4.531, 19.865], [3.94, 0.491, 23.542], [2.328, 1.982, 18.343], [5.784, 7.221, 18.621], [2.362, 7.273, 18.481], [2.189, 8.33, 22.439], [9.19, 3.083, 22.459], [9.188, 4.457, 23.928], [2.191, 1.642, 23.979], [9.264, 7.524, 18.395], [5.69, 8.329, 22.439], [0.412, 9.918, 19.903], [5.684, 1.948, 18.377], [7.493, 10.09, 19.818], [8.035, 6.339, 15.343], [3.96, 4.633, 19.805], [3.989, 9.913, 19.786], [7.439, 5.749, 23.554], [3.939, 5.749, 23.553], [5.711, 8.558, 20.296], [9.189, 6.898, 23.974], [5.688, 9.703, 23.906], [3.92, 3.304, 18.217], [2.187, 4.457, 23.928], [5.69, 3.081, 22.46], [7.418, 8.7, 18.331], [9.043, 7.885, 16.278], [5.724, 0.579, 20.026], [0.439, 5.748, 23.552], [2.54, 2.348, 12.834], [3.937, 4.489, 21.974], [0.44, 0.492, 23.542], [7.308, 0.7, 18.028], [2.268, 5.796, 19.944], [7.85, 6.233, 18.97], [0.438, 4.49, 21.973], [5.689, 4.457, 23.928], [7.44, 4.491, 21.973], [2.222, 8.563, 20.268], [0.44, 1.967, 22.164], [9.192, 9.702, 23.907], [2.188, 6.898, 23.973], [5.853, 9.432, 15.004], [3.94, 7.212, 22.158], [0.438, 7.212, 22.156], [9.19, 8.328, 22.44], [4.062, 6.002, 18.166], [5.645, 5.798, 20.073], [2.191, 3.081, 22.459], [9.19, 1.641, 23.981], [7.439, 7.212, 22.156], [7.441, 1.967, 22.165], [9.215, 3.738, 20.209], [9.314, 0.562, 19.726], [0.607, 4.53, 19.799], [5.692, 1.641, 23.982], [2.19, 9.704, 23.908], [4.058, 8.503, 18.336], [9.236, 8.485, 20.266], [3.935, 9.737, 21.954], [3.99, 0.834, 15.17], [5.279, 4.512, 16.14], [7.392, 9.723, 16.367], [2.045, 0.586, 19.769], [1.669, 1.198, 16.663], [3.374, 4.26, 14.41], [3.049, 7.474, 11.378], [9.095, 2.421, 17.23], [1.087, 4.958, 15.857], [0.878, 9.321, 15.675], [6.984, 3.569, 18.177], [0.192, 6.138, 18.578], [5.172, 2.901, 12.928], [7.033, 5.381, 11.694], [0.847, 3.458, 18.108], [5.157, 7.868, 13.877], [1.988, 7.162, 16.534]]}, "structure_after_r2SCAN": {"cell_angstrom": [10.5, 10.5, 29.0], "elements": "Si O O O O Si O Si O O O O O O O O Si O O O O Si Si O Si Si Si Si O O O O O O O O O Si O O O Si Si O O O Si O Si Si Si Si O O Si O O O O O O O Si Si O O Si Si O Si O O O O O O O Hf O O O O O O Hf Hf Hf Hf Hf Hf Hf O O Hf Hf Hf Hf Hf Hf Hf Hf Hf Hf O O O O O Hf O O O Hf O O Hf O O O O O O O O O O O O O Hf O O Hf O O O O O Hf O O O O O Ba Ba Gd O O O O Ba Ba Ba O O O Ba O Gd O", "tags": "00000110011001011111111110001000100000011011111001110100100101001111111022111212111212111222212111111221221221112122111222122212221122221112211211111111111111111", "positions_angstrom": [[9.438, 1.567, 7.154], [3.667, 6.087, 7.314], [10.252, 8.343, 5.534], [7.912, 2.169, 7.307], [0.241, 3.894, 8.435], [10.473, 9.273, 11.502], [6.081, 0.696, 11.506], [0.986, 3.529, 7.062], [6.335, 0.138, 7.069], [5.79, 7.705, 11.86], [3.906, 10.111, 10.832], [3.45, 8.221, 8.837], [4.907, 9.695, 5.177], [1.178, 2.093, 10.735], [9.073, 8.654, 8.033], [1.445, 5.974, 12.353], [2.547, 5.954, 11.154], [7.597, 2.921, 10.973], [1.652, 5.716, 9.765], [3.596, 8.948, 13.345], [1.541, 9.3, 11.868], [6.143, 7.928, 10.346], [6.88, 2.006, 12.001], [3.615, 4.713, 11.46], [0.112, 5.207, 9.391], [6.342, 1.71, 7.424], [2.511, 9.424, 8.247], [1.383, 8.343, 5.737], [9.542, 9.472, 12.824], [2.467, 2.821, 7.184], [5.47, 8.047, 7.117], [5.261, 2.635, 6.608], [9.472, 5.989, 13.14], [9.355, 0.16, 6.374], [1.267, 4.969, 6.388], [10.402, 2.577, 6.298], [9.43, 6.233, 8.774], [3.481, 10.419, 5.589], [10.253, 1.352, 8.548], [1.757, 10.384, 9.276], [5.438, 6.736, 9.372], [2.72, 5.62, 6.067], [3.98, 3.668, 12.738], [9.981, 4.852, 10.842], [5.603, 1.418, 8.995], [6.001, 9.364, 9.606], [1.214, 2.344, 12.35], [7.583, 8.795, 5.788], [6.082, 9.27, 6.253], [5.336, 0.232, 10.156], [3.167, 8.956, 11.803], [9.104, 7.71, 9.326], [2.229, 6.995, 5.303], [10.034, 0.079, 10.664], [9.071, 9.065, 6.445], [2.196, 9.582, 5.018], [9.407, 0.252, 15.044], [1.453, 8.596, 7.343], [3.56, 4.339, 5.401], [7.726, 7.593, 10.12], [3.37, 10.364, 7.229], [10.202, 8.035, 10.486], [4.518, 7.212, 8.126], [3.714, 2.834, 6.088], [8.022, 1.351, 13.047], [0.498, 3.698, 12.906], [9.367, 0.513, 13.468], [10.538, 5.16, 12.345], [10.836, 1.209, 13.1], [0.601, 0.897, 9.795], [6.516, 1.383, 15.997], [3.457, 1.497, 5.158], [1.192, 9.416, 21.47], [4.697, 1.642, 21.678], [9.198, 4.599, 15.585], [4.732, 0.476, 17.803], [2.967, 3.009, 19.83], [8.196, 0.17, 23.059], [6.375, 2.972, 19.861], [8.191, 9.416, 21.472], [6.893, 6.801, 16.177], [6.808, 5.836, 13.814], [1.227, 8.501, 17.742], [6.443, 6.576, 23.49], [8.032, 4.304, 19.386], [4.695, 0.168, 23.058], [3.059, 1.725, 17.94], [6.506, 6.977, 18.198], [3.141, 7.051, 17.984], [2.944, 8.007, 21.955], [9.944, 2.76, 21.974], [9.942, 4.134, 23.444], [2.945, 1.32, 23.494], [9.95, 7.297, 17.898], [6.444, 8.007, 21.954], [1.183, 9.594, 19.444], [6.4, 1.664, 18.087], [8.282, 9.823, 19.416], [8.485, 6.224, 14.956], [4.683, 4.378, 19.337], [4.722, 9.639, 19.362], [8.193, 5.426, 23.069], [4.693, 5.427, 23.068], [6.434, 8.264, 19.845], [9.943, 6.575, 23.49], [6.442, 9.381, 23.421], [4.666, 3.031, 17.753], [2.942, 4.134, 23.443], [6.445, 2.758, 21.975], [8.127, 8.516, 17.879], [9.699, 7.607, 15.868], [6.444, 0.276, 19.651], [1.193, 5.426, 23.068], [2.809, 2.448, 12.737], [4.692, 4.166, 21.489], [1.195, 0.17, 23.058], [8.112, 0.596, 17.834], [2.986, 5.546, 19.426], [8.508, 5.987, 18.392], [1.193, 4.168, 21.488], [6.443, 4.135, 23.443], [8.194, 4.168, 21.488], [2.984, 8.265, 19.785], [1.194, 1.645, 21.679], [9.947, 9.379, 23.422], [2.942, 6.576, 23.488], [6.086, 9.199, 14.704], [4.694, 6.89, 21.673], [1.193, 6.889, 21.671], [9.944, 8.005, 21.955], [4.802, 5.748, 17.735], [6.375, 5.514, 19.633], [2.946, 2.759, 21.974], [9.945, 1.318, 23.496], [8.193, 6.889, 21.672], [8.196, 1.644, 21.68], [9.946, 3.52, 19.653], [10.124, 0.265, 19.34], [1.348, 4.299, 19.316], [6.447, 1.319, 23.497], [2.945, 9.381, 23.423], [4.799, 8.274, 17.875], [9.97, 8.192, 19.79], [4.689, 9.415, 21.47], [4.513, 0.659, 14.692], [6.081, 4.054, 15.703], [7.63, 9.804, 16.041], [2.766, 0.301, 19.334], [2.362, 0.92, 16.286], [3.9, 4.457, 14.117], [3.206, 7.413, 11.212], [9.811, 2.249, 16.902], [1.603, 4.903, 15.535], [1.394, 9.146, 15.228], [7.624, 3.338, 17.72], [0.873, 5.86, 18.032], [5.503, 2.925, 12.657], [7.201, 5.261, 11.475], [1.63, 3.246, 17.637], [5.217, 7.397, 14.214], [2.937, 7.038, 15.977]]}, "run_times": ["melt and quench of 2 cells with the learned potential PET-MAD, 64 runs (161 atoms): 1,948 to 7,378 s each on 4 vCPUs (AMD EPYC, Intel Xeon).", "r²SCAN relaxation in VASP, 126 runs (161 atoms): 1,208 to 7,001 s each on 16 vCPUs (AMD EPYC, Intel Xeon).", "HSE06 single point in VASP, 4 runs (161 atoms): 1,937 to 2,268 s each on 16 vCPUs (AMD EPYC)."]}